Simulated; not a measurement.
{"formula": "Ba2CoRuO6", "space_group": "C2/m", "property": "band gap and magnetic moments under pressure", "method": {"name": "r²SCAN+U (U = 2.3 eV on Co), from cells of slightly less and more volume with the shape and atoms relaxed, at 0 K", "program": "dft", "known_error": "In our tests of r²SCAN on nine mostly stiff crystals without moments, the gap's dE/d ln V was on average 1.0 eV from the measured one and its dE/dP 7 meV per GPa, though a soft crystal's error per GPa can be many times that, and those tests say nothing of a magnet's slopes."}, "notes": ["The remaining notes are on the crystal's structure and ground state.", "r²SCAN+U can choose the wrong magnetic order, or give one to a crystal that really has none.", "With a U, an order of the d orbitals can distort a crystal far more than it really does."], "caution": "Some of these results are doubtful; see the notes after them.", "structure": {"cell": {"a": 9.806, "b": 5.789, "c": 10.046, "beta": 110.58}, "sites": [["Ba", "4i", 0.1262, 0, 0.3892], ["Ba", "4i", 0.2915, 0, 0.8604], ["Co", "2a", 0, 0, 0], ["Co", "2d", 0, 0.5, 0.5], ["Ru", "4i", 0.4041, 0, 0.2301], ["O", "4i", 0.1944, 0, 0.1229], ["O", "4i", 0.3969, 0, 0.6305], ["O", "8j", 0.0536, 0.2588, 0.88], ["O", "8j", 0.1218, 0.2772, 0.6292]], "relaxed_in": "r²SCAN+U (U = 2.3 eV on Co)", "starting_structure": "a guess, made by putting other elements into another crystal's structure, and relaxing or resizing it with learned potentials"}, "values": {"gap_slope_with_pressure_meV_per_GPa": 3.5, "gap_slope_with_log_volume_eV": -0.43, "least_direct_gap_slope_with_log_volume_eV": -0.47, "log_moment_slope_with_log_volume": 0.26, "hydrostatic_bulk_modulus_GPa": 122}, "ground_state": {"method": "r²SCAN+U", "program": "dft", "energy_above_hull_meV_per_atom": 0, "band_gap_eV": 0.87, "magnetic_order": "antiferromagnetic", "kind_of_order_is_decided_in_this_method": false}, "notes_on_the_results": {"notes": ["With 2% less and more volume (steps of 0.02 in ln V), and the shape and atoms relaxed, in the same magnetic order, the pressure changes by +2.58 and −2.31 GPa, which is a bulk modulus of 122 GPa. Each 1% of volume changes a by 0.30%, b by 0.41% and c by 0.33%, and the angles too.", "The r²SCAN+U gap changes by +7 meV when squeezed and by −10 meV when stretched, so dE/d ln V is −0.43 eV and dE/dP is 3.5 meV per GPa.", "The least direct gap changes by +8 meV when squeezed and by −11 meV when stretched, so its dE/d ln V is −0.47 eV and its dE/dP is 3.9 meV per GPa.", "The integral of the spin density's size, which is 0.46 μB per atom, changes by −0.49% when squeezed and by +0.54% when stretched, so d ln m/d ln V is 0.26.", "A slope of under 1 eV in the volume is within the method's error, so even its sign is unsure.", "The remaining notes are on the crystal's structure and ground state.", "The crystal's relaxation began in space group R-3m with 20 atoms in the primitive cell, and didn't keep that symmetry.", "The magnetic order is undecided, since the states that were compared may fill their orbitals differently.", "Against the structure on which the magnetic orders were first compared, the lowest one's relaxation strains the crystal by up to 2.3% and shifts atoms by up to 0.18 Å.", "The crystal has moments on Ru, which has no U, and in our tests on such compounds the gap in r²SCAN+U was typically a third of HSE06's.", "The ground state leaves out spin–orbit coupling, which is strong on Ru, and can change or remove the moments, and with them the order and any gap."]}, "run_times": {"this_property": ["r²SCAN+U relaxation in a fixed cell, 7 runs (40 atoms, 80 k-points, spin-polarised): from 77 s (2 steps) to 2.8 min (6 steps) on 16 vCPUs (AMD EPYC), summing to 14 min.", "r²SCAN+U single point with band energies, 3 runs (40 atoms, 80 k-points, bands at 36 k-points, spin-polarised): 55 s to 1.8 min each on 16 vCPUs (AMD EPYC), summing to 4.0 min.", "Together these used 4.9 vCPU-hours."]}}